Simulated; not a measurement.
{"material": "amorphous SiO₂/largely crystalline HfO₂ with an oxide layer of 75% V and 25% Ca", "family": "dipole layers between amorphous silica and largely crystalline hafnia", "design": {"dopant": "Ca", "codopant": "V", "share": 75}, "added_cations_1e14_per_cm2": {"Ca": 1.81, "V": 5.44}, "method": "Learned potentials made this structure. NEP89 quenched the two films, and PET-MAD relaxed them, and then, with every mass set to 25 u, melted the middle of the stack at 5000 K, held it at 3200 K for 4.5 ps, cooled it to 1400 K in 9 ps and then to 100 K, and relaxed it. r²SCAN at 500 eV (PAW, Γ point, dipole correction) then relaxed it for up to 12 steps, towards 0.12 eV/Å. Atoms tagged 0 stayed where the potentials put them, and those tagged 2 moved as one body. The undoped stacks' and crystalline oxides' values were calculated beforehand in the DFT code, with the same PAW files. A threshold shift is the vacuum step of a blank, which is the same stack with a layer of HfO₂, less this stack's.", "check_against_measurements": "This method missed its check: for six elements, differences between mean shifts were 0.32 V off, where 0.25 was allowed and predicting no change gives 0.44. That supports a large change's direction, and not its size. The other quantities are unchecked. No measured shift was compared for Ca. No measured shift was compared for V.", "limits": "There is no silicon channel, gate metal or fixed charge, and the layer was put at the interface by hand. The potentials have no explicit long-range electrostatics. PET-MAD's energies favour large dipoles more than r²SCAN's do, so it probably exaggerates differences between layers. The slab's free faces can set its gap. The melt's height is fixed by an assumed volume for each oxide, which the added thickness mostly repeats.", "note": "This is one small glass. Its step scatters from glass to glass by 0.6 to 1.2 V, depending on the layer, so only the mean of many is a prediction. A state's shares are as the DFT code divides it among the atoms, and another division would give other shares.", "zero_of_the_shifts": "The blank only adds HfO₂ to HfO₂, which should shift nothing, yet its vacuum step lies 0.26 ± 0.05 V from that of the stack with no layer, for an unknown cause. So the zero of these shifts is unsure by about that much, and those from the blank were mostly more negative than the measured ones.", "threshold_shift_of_all_cells_V": {"mean": -0.392, "standard_error": 0.072, "cells": 125, "mean_from_the_stack_with_no_layer": -0.116}, "r2SCAN": {"vacuum_step_hafnia_less_silica_eV": -1.235, "slab_gap_eV": 1.092, "highest_filled_state_shares": {"O": 0.94, "Si": 0.04, "Hf": 0.0, "V": 0.0, "Ca": 0.02}, "lowest_empty_state_shares": {"O": 0.29, "Si": 0.01, "Hf": 0.0, "V": 0.69, "Ca": 0.0}, "threshold_shift_V": -0.542, "largest_force_left_eV_per_angstrom": 0.084, "dopants": {"Ca": {"effective_coordination_number": 3.57, "oxygen_bond_angstrom": 2.253, "share_of_its_oxygens_on_Si": 0.67, "share_of_its_oxygens_on_Hf": 0.5}, "V": {"effective_coordination_number": 3.6, "oxygen_bond_angstrom": 1.706, "share_of_its_oxygens_on_Si": 0.18, "share_of_its_oxygens_on_Hf": 0.68}}, "Si_O_Si_bridges": 39, "oxygens_on_one_Si": 19, "O_O_bonds": 0}, "structure_from_the_learned_potentials": {"cell_angstrom": [10.5, 10.5, 30.0], "elements": "O O Si O Si Si Si O O O O Si O O O O O O O Si O Si O Si O Si Si O O Si O Si O O O O O Si O O Si O Si Si O O Si O O O O Si Si O O O Si O Si O O O O O O O O Si O Si Si O O O O O Hf O O Hf Hf Hf O O Hf O O O O O Hf O O Hf Hf Hf Hf O O O O O Hf O Hf O O O Hf O O O O O O O Hf Hf Hf Hf Hf O Hf Hf O O O O O O Hf O O Hf O O O Hf O O Hf O O O O O O V O O O O O O V O V V O O O Ca O V Ca V O O O", "tags": "1010111001001001011010101001001001000011101110100000010011100111011000101121211111112112222112121211112112212112222211111121211111112111122111111111111111111111111111111", "positions_angstrom": [[3.638, 1.244, 9.957], [4.858, 1.587, 7.619], [4.857, 6.705, 9.481], [4.294, 5.002, 6.697], [2.077, 3.082, 12.702], [3.851, 0.744, 11.479], [7.381, 4.253, 19.331], [9.667, 4.363, 6.101], [8.791, 8.791, 8.245], [2.725, 1.625, 12.326], [9.619, 6.216, 7.765], [8.195, 3.984, 6.722], [4.006, 5.571, 10.249], [8.882, 0.385, 5.15], [7.023, 5.058, 6.366], [9.516, 4.974, 10.229], [2.601, 3.229, 5.885], [4.505, 0.422, 14.401], [8.815, 2.621, 10.838], [2.325, 1.642, 5.986], [4.634, 1.704, 18.264], [7.65, 1.052, 5.996], [3.511, 9.638, 11.632], [9.894, 7.629, 8.501], [1.922, 1.143, 16.097], [5.708, 5.776, 6.954], [1.197, 8.036, 6.225], [9.778, 6.243, 12.443], [0.794, 8.129, 7.823], [0.125, 5.529, 6.671], [5.299, 7.816, 10.59], [8.999, 10.402, 8.25], [2.305, 1.253, 7.589], [5.943, 4.636, 18.442], [0.942, 1.291, 5.244], [7.701, 0.554, 7.548], [5.988, 5.991, 8.541], [3.509, 1.893, 8.496], [9.112, 0.261, 9.779], [10.067, 7.476, 10.099], [2.931, 5.713, 11.447], [0.524, 9.231, 5.373], [4.41, 8.278, 11.895], [3.248, 1.263, 18.939], [0.033, 7.509, 14.588], [8.339, 3.732, 8.319], [9.323, 7.396, 13.514], [3.242, 3.494, 8.506], [4.696, 9.592, 7.062], [5.389, 7.23, 6.292], [7.774, 2.646, 5.943], [4.857, 0.524, 6.361], [4.173, 8.086, 6.97], [5.386, 0.914, 11.98], [3.883, 7.493, 8.463], [3.593, 0.827, 5.377], [8.378, 3.899, 9.917], [6.25, 7.64, 18.311], [10.345, 6.139, 10.952], [1.544, 5.079, 7.331], [6.196, 0.616, 5.462], [6.895, 9.149, 15.766], [8.912, 4.85, 18.961], [1.43, 5.863, 10.907], [0.556, 6.672, 5.604], [0.585, 3.325, 12.085], [3.019, 4.324, 12.282], [10.387, 0.167, 5.73], [2.803, 8.039, 6.109], [2.924, 4.26, 7.1], [9.621, 2.648, 12.244], [10.269, 0.291, 7.34], [5.039, 2.727, 21.714], [8.687, 1.174, 22.009], [6.202, 4.487, 23.026], [6.954, 4.264, 10.697], [1.927, 6.233, 24.003], [5.153, 6.343, 21.537], [0.088, 9.568, 18.932], [2.11, 6.211, 19.855], [6.228, 7.731, 14.68], [9.654, 6.219, 20.554], [6.354, 1.639, 15.8], [8.7, 7.587, 21.959], [9.612, 0.984, 23.781], [3.503, 6.49, 18.039], [3.399, 0.628, 20.409], [6.2, 0.986, 23.033], [8.398, 2.734, 24.128], [3.257, 7.985, 23.964], [7.09, 6.239, 22.408], [8.892, 2.505, 15.64], [4.443, 7.289, 15.576], [1.927, 9.73, 24.007], [4.162, 8.03, 22.184], [7.09, 2.736, 22.408], [1.03, 2.736, 20.704], [8.396, 6.229, 24.123], [1.682, 8.333, 16.637], [2.049, 5.922, 15.826], [0.65, 0.643, 20.786], [0.77, 4.79, 20.586], [9.614, 4.485, 23.768], [2.458, 10.418, 18.357], [5.65, 2.946, 17.117], [3.253, 0.983, 23.954], [0.176, 2.727, 23.065], [0.705, 6.291, 18.35], [7.09, 9.737, 22.411], [8.806, 4.797, 21.954], [2.708, 6.214, 22.152], [8.396, 9.731, 24.134], [0.175, 6.232, 23.067], [0.174, 9.73, 23.076], [6.2, 7.986, 23.035], [0.887, 4.48, 24.841], [4.175, 4.509, 22.131], [4.259, 0.969, 22.2], [8.002, 0.301, 15.993], [9.628, 3.208, 17.796], [0.083, 6.712, 16.496], [9.848, 1.189, 17.689], [9.612, 7.985, 23.777], [0.724, 10.272, 17.132], [3.255, 4.486, 23.953], [3.421, 7.894, 20.169], [7.593, 2.998, 17.98], [2.604, 9.574, 22.147], [9.887, 10.141, 15.588], [0.802, 7.615, 20.634], [5.187, 6.274, 19.42], [5.146, 9.721, 21.677], [0.887, 0.985, 24.85], [9.269, 0.469, 19.816], [7.792, 9.871, 20.584], [5.492, 8.515, 13.06], [9.785, 2.535, 19.719], [1.926, 2.732, 24.001], [0.886, 7.979, 24.848], [7.243, 3.118, 20.469], [1.769, 9.483, 20.228], [3.707, 4.923, 20.111], [8.706, 7.658, 19.39], [2.578, 2.819, 22.098], [7.971, 10.07, 17.976], [5.82, 3.036, 13.242], [9.174, 8.808, 12.769], [7.854, 8.285, 18.137], [7.269, 0.375, 13.868], [6.099, 5.603, 12.91], [8.544, 3.746, 13.162], [3.35, 7.077, 12.252], [6.924, 4.29, 15.526], [7.084, 5.727, 20.292], [2.193, 2.82, 15.966], [1.828, 3.155, 14.295], [8.471, 4.019, 15.059], [3.004, 7.089, 16.494], [9.521, 4.96, 16.063], [1.002, 3.52, 16.922], [2.182, 2.48, 19.109], [8.086, 10.405, 11.603], [3.797, 3.356, 16.284], [6.75, 4.214, 12.471], [0.373, 9.955, 13.611], [5.775, 1.197, 13.837], [8.83, 7.602, 16.886], [9.709, 1.202, 12.85], [7.961, 6.846, 14.226]]}, "structure_after_r2SCAN": {"cell_angstrom": [10.5, 10.5, 30.0], "elements": "O O Si O Si Si Si O O O O Si O O O O O O O Si O Si O Si O Si Si O O Si O Si O O O O O Si O O Si O Si Si O O Si O O O O Si Si O O O Si O Si O O O O O O O O Si O Si Si O O O O O Hf O O Hf Hf Hf O O Hf O O O O O Hf O O Hf Hf Hf Hf O O O O O Hf O Hf O O O Hf O O O O O O O Hf Hf Hf Hf Hf O Hf Hf O O O O O O Hf O O Hf O O O Hf O O Hf O O O O O O V O O O O O O V O V V O O O Ca O V Ca V O O O", "tags": "1010111001001001011010101001001001000011101110100000010011100111011000101121211111112112222112121211112112212112222211111121211111112111122111111111111111111111111111111", "positions_angstrom": [[3.679, 1.267, 9.964], [4.858, 1.587, 7.619], [4.904, 6.756, 9.472], [4.294, 5.002, 6.697], [2.245, 3.173, 12.739], [4.007, 0.848, 11.489], [7.774, 4.376, 19.27], [9.667, 4.363, 6.101], [8.791, 8.791, 8.245], [2.94, 1.739, 12.379], [9.619, 6.216, 7.765], [8.195, 3.984, 6.722], [4.127, 5.629, 10.313], [8.882, 0.385, 5.15], [7.023, 5.058, 6.366], [9.846, 4.905, 10.12], [2.601, 3.229, 5.885], [4.8, 0.484, 14.395], [8.987, 2.642, 10.806], [2.325, 1.642, 5.986], [5.024, 1.806, 18.187], [7.65, 1.052, 5.996], [3.724, 9.738, 11.692], [9.894, 7.629, 8.501], [2.308, 1.287, 16.119], [5.708, 5.776, 6.954], [1.197, 8.036, 6.225], [9.882, 6.199, 12.39], [0.794, 8.129, 7.823], [0.125, 5.529, 6.671], [5.401, 7.907, 10.51], [8.999, 10.402, 8.25], [2.305, 1.253, 7.589], [6.343, 4.762, 18.375], [0.942, 1.291, 5.244], [7.701, 0.554, 7.548], [5.988, 5.991, 8.541], [3.509, 1.893, 8.496], [9.142, 0.276, 9.767], [10.084, 7.462, 10.091], [3.09, 5.833, 11.529], [0.524, 9.231, 5.373], [4.631, 8.376, 11.88], [3.655, 1.361, 18.891], [0.368, 7.498, 14.481], [8.339, 3.732, 8.319], [9.574, 7.35, 13.513], [3.242, 3.494, 8.506], [4.696, 9.592, 7.062], [5.389, 7.23, 6.292], [7.774, 2.646, 5.943], [4.857, 0.524, 6.361], [4.173, 8.086, 6.97], [5.55, 1.085, 11.942], [3.883, 7.493, 8.463], [3.593, 0.827, 5.377], [8.58, 3.937, 9.904], [6.671, 7.727, 18.207], [10.503, 6.14, 10.916], [1.544, 5.079, 7.331], [6.196, 0.616, 5.462], [7.252, 9.176, 15.578], [9.312, 4.962, 18.912], [1.605, 6.057, 10.967], [0.556, 6.672, 5.604], [0.782, 3.335, 12.051], [3.152, 4.453, 12.365], [10.387, 0.167, 5.73], [2.803, 8.039, 6.109], [2.924, 4.26, 7.1], [9.823, 2.635, 12.196], [10.269, 0.291, 7.34], [5.472, 2.844, 21.668], [9.122, 1.296, 21.954], [6.635, 4.606, 22.972], [7.274, 4.467, 10.794], [2.36, 6.352, 23.949], [5.587, 6.463, 21.493], [0.487, 9.679, 18.908], [2.534, 6.325, 19.794], [6.537, 7.743, 14.545], [10.075, 6.337, 20.494], [6.691, 1.714, 15.75], [9.134, 7.703, 21.898], [10.046, 1.104, 23.727], [3.899, 6.629, 17.976], [3.85, 0.716, 20.347], [6.634, 1.105, 22.979], [8.832, 2.853, 24.073], [3.69, 8.104, 23.91], [7.523, 6.358, 22.354], [9.246, 2.555, 15.595], [4.784, 7.405, 15.489], [2.361, 9.849, 23.952], [4.592, 8.146, 22.138], [7.524, 2.855, 22.354], [1.455, 2.871, 20.675], [8.83, 6.348, 24.069], [2.037, 8.435, 16.559], [2.431, 6.011, 15.784], [1.087, 0.772, 20.763], [1.203, 4.919, 20.537], [10.047, 4.604, 23.714], [2.84, 10.525, 18.318], [6.024, 3.06, 17.059], [3.686, 1.102, 23.9], [0.609, 2.846, 23.01], [1.1, 6.393, 18.286], [7.524, 9.856, 22.357], [9.23, 4.915, 21.901], [3.147, 6.336, 22.103], [8.829, 9.85, 24.08], [0.608, 6.351, 23.013], [0.608, 9.85, 23.022], [6.633, 8.105, 22.981], [1.321, 4.599, 24.787], [4.611, 4.625, 22.085], [4.694, 1.083, 22.148], [8.292, 0.331, 15.871], [10.014, 3.314, 17.776], [0.462, 6.754, 16.443], [10.292, 1.314, 17.716], [10.046, 8.104, 23.722], [1.09, 10.388, 17.108], [3.688, 4.606, 23.899], [3.87, 8.0, 20.112], [7.983, 3.109, 17.923], [3.041, 9.694, 22.096], [10.234, 10.265, 15.557], [1.239, 7.727, 20.564], [5.6, 6.404, 19.379], [5.587, 9.836, 21.628], [1.32, 1.104, 24.796], [9.717, 0.613, 19.808], [8.229, 9.996, 20.517], [5.823, 8.615, 12.938], [10.208, 2.682, 19.71], [2.36, 2.851, 23.947], [1.319, 8.098, 24.794], [7.649, 3.247, 20.415], [2.195, 9.603, 20.188], [4.14, 5.046, 20.053], [9.116, 7.765, 19.333], [3.018, 2.933, 22.05], [8.331, 10.161, 17.832], [6.058, 3.181, 13.227], [9.328, 8.774, 12.813], [8.262, 8.387, 18.073], [7.506, 0.5, 13.76], [6.32, 5.768, 12.992], [8.816, 3.746, 13.151], [3.586, 7.184, 12.317], [7.261, 4.331, 15.472], [7.49, 5.844, 20.232], [2.546, 2.955, 15.958], [1.98, 3.25, 14.327], [8.824, 4.07, 15.038], [3.365, 7.205, 16.438], [9.882, 5.007, 16.059], [1.419, 3.672, 16.97], [2.614, 2.592, 19.096], [8.23, 10.344, 11.618], [4.18, 3.46, 16.175], [7.013, 4.382, 12.554], [0.59, 9.918, 13.558], [6.016, 1.306, 13.782], [9.253, 7.725, 16.827], [9.933, 1.174, 12.766], [8.284, 6.766, 14.315]]}, "run_times": ["melt and quench of 2 cells with the learned potential PET-MAD, 64 runs (169 atoms): 3,159 to 12,857 s each on 4 vCPUs (AMD EPYC, Intel Xeon).", "r²SCAN relaxation, 128 runs (169 atoms): 112 to 1,063 s each on 16 vCPUs (AMD EPYC, Intel Xeon).", "HSE06 single point, 4 runs (169 atoms): 953 to 1,256 s each on 16 vCPUs (AMD EPYC, Intel Xeon)."]}